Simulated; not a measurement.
{"formula": "CuI", "space_group": "P-3m1", "property": "Bader charges", "method": {"name": "r²SCAN+rVV10, with Bader's analysis of the density", "program": "our DFT code", "known_error": "In our tests on over 100 crystals, our DFT code's and VASP's mean charges of an element differed by 0.01 e in the median, and by about 0.3 e at most, in perchlorates, where our DFT code's match a calculation with all the electrons."}, "notes": ["A Bader charge is not an oxidation state: in a salt it's usually smaller, and in an alloy it also counts how the atoms share the space.", "Our own script averages the atoms' charges, and gives any maximum of the density on a bond between two like atoms of a non-metal or metalloid to those atoms.", "The values leave out spin–orbit coupling.", "The remaining notes are on the crystal's structure and ground state.", "r²SCAN binds monovalent Cu in halides too weakly against divalent Cu and the metal, by 0.3 to 0.5 eV for each Cu atom in our tests against measurement. So it makes the real CuCl, CuBr and CuI unstable, and halides with less Cu too stable.", "r²SCAN+rVV10 puts Cu's and Ag's filled d levels too high, so such a compound's gap is typically 1 to 2 eV too narrow, and can close.", "With spin–orbit coupling a gap in r²SCAN+rVV10 is usually too narrow, so it needn't be nearer the real one than the gap without."], "values": {"mean_charges_e": {"Cu": 0.35, "I": -0.35}, "mean_basin_volumes_Å3": {"Cu": 14.4, "I": 38.0}}, "structure": {"cell": {"a": 4.095, "c": 7.211}, "sites": [["Cu", "2d", "1/3", "2/3", 0.0927], ["I", "2d", "1/3", "2/3", 0.7356]], "relaxed_in": "r²SCAN+rVV10", "starting_structure": "a calculated one from the Open Quantum Materials Database"}, "ground_state": {"method": "r²SCAN+rVV10", "program": "our DFT code", "energy_above_hull_meV_per_atom": 13, "magnetic_order": "none"}, "run_times": {"this_property": ["Our DFT code, r²SCAN+rVV10 single point with Bader charges (4 atoms, 405 k-points): 10 s on 4 vCPUs (AMD EPYC)."]}}